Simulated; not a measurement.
{"title": "The binding of Cl–F pairs in Mo", "host": {"structure": "body-centred cubic", "space_group": "Im-3m (229)", "sites_in_the_supercell": 108, "its_shortest_side_Å": 13.4}, "method": "Plane-wave PAW DFT in VASP 6.6.1, at 0 K and with no zero-point energy, in one periodic supercell of the ideal crystal. The learned potential PET-MAD proposed starts, and r²SCAN relaxed them. PBEsol and RPBE are single points on those structures, scaled to each one's own volume, and might themselves prefer others. All three share r²SCAN's corrections for a denser k-mesh and for elastic images. Relaxations were at a fixed lattice, at 420 eV on a 2×2×2 Γ-centred mesh. The pairs' began shaken, and any symmetry that they nearly ended with was then made exact. The guests' values are from final single points at 500 eV, on a 3×3×3 Γ-centred mesh, with Gaussian smearing of 0.2 eV extrapolated to none. The denser mesh is 5×5×5 Γ-centred, with r²SCAN's density held, so VASP warns of its stress and forces, which aren't used. The potential relaxed 65 placings of the pair, and r²SCAN 5 of those: the nearest few, and the potential's lowest. So a lower form, or a bound one further apart, can have been missed. Of the forms that the potential's lowest led to, 1 lay over 0.12 eV above r²SCAN's lowest at the relaxations' settings, and went no further. Sites are compared without the correction for images, with a replaced atom going to the bulk. No run with a guest had spin.", "definitions": "A binding energy is the total energy of the two lone guests' cells, less that of the pair's cell and the perfect one, so it's positive where they attract. It's corrected for each cell's elastic energy with its periodic images, by point dipoles in an anisotropic continuum, from r²SCAN's stresses and stiffness in all three methods. Each guest is on the site that r²SCAN found lowest for it alone, of those listed as tried, and may shift in a pair. Only the lowest place of each sort is given, and another, such as a second kind of void, can lie within 0.03 eV. The host lacks only the atoms that the guests replace. No further vacancy, antisite or third guest takes part, and nothing precipitates, though any of those may lie far lower. Spins are collinear, with no spin–orbit coupling. A relaxation volume is that by which the free crystal would swell, and a moment is that in the atom's own sphere. A guest's neighbours are the host's atoms up to 0.35 Å beyond its nearest. A lone guest's offset of under 0.1 Å from its site may only be left from a shaken start.", "lab_check": "Pairs of two substitutional guests narrowly missed one of our marks against measurements. For five first-neighbour pairs of In in Cu and Ag, measured by perturbed angular correlation (tabulated by Baumvol et al., Phys. Rev. B 22, 5115), r²SCAN's mean error is 0.032 eV, or 29% of their mean binding, where the mark was 30%. But its mean error in their differences is 78% of the mean difference, where the mark was 70%. The sign is right in those five, and in five of six others of In in Ag (measured by Sternik and Królas). The sixth, In–Mn, attracts in the lab, while r²SCAN finds next to no binding. No other host, and no non-metal guest, was checked.", "known_errors": "The cell's size is probably the largest error. Going from 108 to 256 atoms moved r²SCAN's binding energy of the closest pair by 0.004 eV (2%) for Al–Al in Cu and 0.005 (10%) for Cu–Cu in Al, but by 0.08 (48%) for Ti–O in Al, whose greatest fell by 0.06 (60%). So one of under about 0.1 eV may be the cell's, even where the methods agree. Relaxing at the coarser settings can leave 0.02 eV, which is 20% of a weak binding of 0.1 eV. In five cases, denser meshes moved r²SCAN's by up to 0.024 eV (at most 14% of a case's largest), and the other two methods', with the shared correction, by up to 0.04 (at most 42%). In two, a higher cutoff with harder datasets moved them by up to 0.008 eV (5%). Those tests moved a lone guest's relaxation volume by up to 1.3 Å³ (20%). A harder search with the same potential, from another seed, found no lower pair in 6 of 6 cases. All these tests were in Al or Cu, but for one of the self-consistent mesh in Mo. Halving the smearing moves a binding energy by 0.005 eV on average (5% of a weak one), and by up to 0.025. No second code has repeated these values.", "host's_volume_per_atom_Å³": {"r²SCAN": 15.7, "PBEsol": 15.36, "RPBE": 16.04}, "lone_guests_in_r²SCAN": {"Cl": {"site": "in place of Mo", "other_sites_tried_eV_above_it": {"between the sites": 3.0}, "neighbours_Å": "4 Mo at 2.52, 1 Mo at 2.83", "off_its_site_Å": 0.4, "Bader_charge": -0.79, "relaxation_volume_Å³": 1.0, "principal_elastic_dipoles_eV": [1.4, 1.8, 1.8]}, "F": {"site": "off-centre in a vacancy of Mo", "other_sites_tried_eV_above_it": {"between the sites": 0.39}, "neighbours_Å": "1 Mo at 2.18, 4 Mo at 2.34", "off_its_site_Å": 1.05, "Bader_charge": -0.79, "relaxation_volume_Å³": -1.5, "principal_elastic_dipoles_eV": [-3.2, -2.1, -2.1]}}, "pairs": [{"distance_Å": 2.41, "binding_energy_eV": {"r²SCAN": 1.824, "PBEsol": 1.551, "RPBE": 1.593}, "of_which_the_corrections_eV": {"for_images": 0.0, "to_the_densest_mesh": -0.024}, "r²SCAN": {"their_sites'_distance_Å": 2.73, "shared_neighbours": 0, "change_in_relaxation_volume_Å³": 2.3, "host's_largest_move_Å": 0.13, "Cl": {"neighbours_Å": "1 Mo at 2.38, 2 Mo at 2.42, 1 Mo at 2.47", "off_its_site_Å": 0.8, "Bader_charge": -0.72}, "F": {"neighbours_Å": "1 Mo at 2.14, 1 Mo at 2.18, 2 Mo at 2.32", "off_its_site_Å": 1.16, "Bader_charge": -0.78}}}, {"distance_Å": 2.53, "binding_energy_eV": {"r²SCAN": 1.172, "PBEsol": 0.999, "RPBE": 1.02}, "of_which_the_corrections_eV": {"for_images": -0.001, "to_the_densest_mesh": -0.002}, "r²SCAN": {"their_sites'_distance_Å": 3.15, "shared_neighbours": 0, "change_in_relaxation_volume_Å³": 1.1, "host's_largest_move_Å": 0.09, "Cl": {"neighbours_Å": "4 Mo at 2.43, 1 Mo at 2.53", "off_its_site_Å": 0.72, "Bader_charge": -0.79}, "F": {"neighbours_Å": "4 Mo at 2.30", "off_its_site_Å": 1.35, "Bader_charge": -0.79}}}, {"distance_Å": 3.09, "binding_energy_eV": {"r²SCAN": 0.092, "PBEsol": -0.009, "RPBE": 0.045}, "of_which_the_corrections_eV": {"for_images": 0.0, "to_the_densest_mesh": -0.009}, "r²SCAN": {"their_sites'_distance_Å": 4.46, "shared_neighbours": 3, "change_in_relaxation_volume_Å³": 1.6, "host's_largest_move_Å": 0.16, "Cl": {"neighbours_Å": "2 Mo at 2.47, 2 Mo at 2.53, 1 Mo at 2.67", "off_its_site_Å": 0.62, "Bader_charge": -0.79}, "F": {"neighbours_Å": "1 Mo at 2.17, 2 Mo at 2.30, 2 Mo at 2.42", "off_its_site_Å": 1.1, "Bader_charge": -0.8}}}], "greatest_binding_energy_of_these_eV": {"r²SCAN": 1.824, "PBEsol": 1.551, "RPBE": 1.593}, "the_methods'_agreement": {"the_closest_form": "attracts in r²SCAN, PBEsol and RPBE", "each_method's_lowest_form": "attracts in r²SCAN, PBEsol and RPBE", "methods_that_prefer_another_form_than_r²SCAN's_by_over_0.02_eV": "none"}, "pairing_constant": {"about": "The number of pairs over the product of the lone guests' numbers, all three counted per host atom, in a dilute solution at equilibrium. It's summed over the listed forms that bind, each by its number of orientations, and has no vibrational or magnetic entropy, so it's good only to an order of magnitude at best. It's less sure where a lone guest rattles on its site, as F does in Cu, whose 24 orientations could as well count as one. The guests may not move fast enough to reach it.", "log10_at_100_°C": {"r²SCAN": 24.5, "PBEsol": 20.8, "RPBE": 21.3}, "log10_at_400_°C": {"r²SCAN": 13.5, "PBEsol": 11.4, "RPBE": 11.8}}, "atoms_near_r²SCAN's_lowest_pair_Å": "Cl 0.00 0.00 0.00; F 1.69 0.37 1.69; Mo 1.59 2.50 1.59; Mo 3.20 0.75 3.20; Mo 3.20 0.79 -0.02; Mo -0.02 0.79 3.20; Mo -1.60 -0.74 -1.60; Mo -1.63 -0.79 1.61; Mo 1.61 -0.79 -1.63; Mo 0.01 -2.47 0.01; Mo -1.61 2.38 1.58; Mo 1.58 2.38 -1.61; Mo -1.59 2.39 -1.59; Mo 4.75 -0.81 1.58; Mo 1.58 -0.81 4.75; Mo -3.20 0.84 0.00; Mo 0.00 0.84 -3.20", "doubts": ["Each guest replaces an atom of its own. The two weren't tried in place of a single atom, which may be lower.", "Some of these results are doubtful; see the notes after them."], "notes_on_the_results": {"doubts": ["Alone, F is in effect an interstitial bound to a vacancy, so part of a binding may be to the vacancy.", "r²SCAN's binding energy is still +0.09 eV in the farthest form, so further shells, and the guests' periodic images, may matter too."]}, "run_times": ["a reference's energy against its size, by r²SCAN in VASP (1 atoms): 62 s on 32 vCPUs (AMD EPYC).", "a reference's energy against its size, by PBEsol in VASP (1 atoms): 46 s on 32 vCPUs (AMD EPYC).", "a reference's energy against its size, by RPBE in VASP (1 atoms): 48 s on 32 vCPUs (AMD EPYC).", "a relaxation by r²SCAN at the quick settings, in VASP, 15 runs (108 to 109 atoms): 2,053 to 29,503 s each on 32 vCPUs (AMD EPYC, Intel Xeon).", "the strained host, for its stiffness, by r²SCAN in VASP, 6 runs (1 atoms): 311 to 1,766 s each on 32 vCPUs (AMD EPYC).", "tests of the perfect cell for a distortion and a moment, by r²SCAN in VASP (108 atoms): 12,443 s on 32 vCPUs (AMD EPYC).", "a single point by r²SCAN at the final settings, and on a denser mesh with its density held, in VASP, 9 runs (108 to 109 atoms): 3,344 to 20,947 s each on 32 vCPUs (AMD EPYC, Intel Xeon).", "a search with the learned potential PET-MAD, 9 runs: 49 to 220 s each on 8 vCPUs (AMD EPYC).", "a single point by PBEsol at the final settings, in VASP, 6 runs (108 atoms): 833 to 3,248 s each on 32 vCPUs (AMD EPYC, Intel Xeon).", "a single point by RPBE at the final settings, in VASP, 6 runs (108 atoms): 1,012 to 3,525 s each on 32 vCPUs (AMD EPYC, Intel Xeon)."]}